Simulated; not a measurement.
{"formula": "C16H12N2O2", "space_group": "P-1", "property": "Bader charges", "method": {"name": "r²SCAN+rVV10, with Bader's analysis of the density", "program": "our DFT code", "known_error": "In our tests on over 100 crystals, our DFT code's and VASP's mean charges of an element differed by 0.01 e in the median, and by about 0.3 e at most, in perchlorates, where our DFT code's match a calculation with all the electrons."}, "notes": ["Sites are numbered by element in the order of the structure's list, and are given only where an element's atoms differ by 0.05 e or more.", "A Bader charge is not an oxidation state: in a salt it's usually smaller, and in an alloy it also counts how the atoms share the space.", "Our own script averages the atoms' charges, and gives any maximum of the density on a bond between two like atoms of a non-metal or metalloid to those atoms.", "The remaining notes are on the crystal's structure and ground state.", "In a crystal of molecules, the gap in r²SCAN+rVV10 was typically 35 to 45% narrower than by G₀W₀ in our tests."], "values": {"mean_charges_e": {"C": 0.25, "H": 0.1, "O": -1.25, "N": -1.32}, "charges_of_unlike_sites_e": {"C1": 0.39, "C2": 0.32, "C3": 0.05, "C4": -0.03, "C5": -0.03, "C6": 0.01, "C7": 1.33, "C8": -0.05, "H1": 0.08, "H2": 0.09, "H3": 0.07, "H4": 0.13, "H5": 0.07, "H6": 0.12}, "mean_basin_volumes_Å3": {"C": 9.9, "H": 5.8, "O": 16.4, "N": 11.3}}, "structure": {"cell": {"a": 5.742, "b": 6.592, "c": 8.651, "alpha": 77.88, "beta": 71.02, "gamma": 66.77}, "sites": [["C", "2i", 0.0016, 0.454, 0.209], ["C", "2i", 0.0577, 0.8052, 0.1015], ["C", "2i", 0.0547, 0.2561, 0.302], ["C", "2i", 0.2037, 0.0631, 0.8894], ["C", "2i", 0.2263, 0.2077, 0.4008], ["C", "2i", 0.2613, 0.8677, 0.9916], ["C", "2i", 0.2818, 0.5663, 0.307], ["C", "2i", 0.3347, 0.357, 0.404], ["H", "2i", 0.0328, 0.86, 0.7022], ["H", "2i", 0.1329, 0.4941, 0.8666], ["H", "2i", 0.27, 0.0499, 0.4752], ["H", "2i", 0.3614, 0.1132, 0.8036], ["H", "2i", 0.4645, 0.765, 0.9851], ["H", "2i", 0.4591, 0.3281, 0.4836], ["O", "2i", 0.3655, 0.7125, 0.3079], ["N", "2i", 0.1164, 0.602, 0.2055]], "relaxed_in": "r²SCAN+rVV10", "starting_structure": "a measured one from the Crystallography Open Database"}, "ground_state": {"method": "r²SCAN+rVV10", "program": "our DFT code", "energy_above_hull_meV_per_atom": 214, "magnetic_order": "none"}, "notes_on_the_results": {"notes": ["The remaining notes are on the crystal's structure and ground state.", "Its volume ends 7% smaller than in the measured structure from which it began. The calculation leaves out thermal and zero-point expansion."]}, "run_times": {"this_property": ["Our DFT code, r²SCAN+rVV10 single point with Bader charges (32 atoms, 168 k-points): 11 s on 16 vCPUs (AMD EPYC)."]}}